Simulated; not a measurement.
{"formula": "Nb3SeI3Br4", "space_group": "P3m1", "property": "band gap", "method": {"name": "HSE06, without phonons or spin–orbit coupling, but for the values that name the coupling", "program": "dft", "known_error": "We have no test on such crystals, and in our tests on other compounds of early transition metals HSE06 was usually wider than the measured gap, mostly an edge of absorption, by 0.4 to 1.0 eV."}, "notes": ["The change that spin–orbit coupling makes to the gap is from HSE06 made self-consistent with it."], "structure": {"cell": {"a": 7.386, "c": 6.589}, "sites": [["Nb", "3d", 0.1319, 0.8681, 0], ["Se", "1a", 0, 0, 0.2837], ["I", "3d", 0.5023, 0.4977, 0.2424], ["Br", "1b", "1/3", "2/3", 0.7967], ["Br", "3d", 0.8334, 0.1666, 0.746]], "relaxed_in": "r²SCAN+rVV10", "starting_structure": "a calculated one, made by putting other elements into a structure from the Materials Project or the Crystallography Open Database and relaxing it with the learned potential PET-OMat"}, "values": {"band_gap_eV": 1.48, "gap_type": "direct", "valence_top_at": "Γ", "conduction_bottom_at": "Γ", "least_direct_gap_eV": 1.48, "band_gap_with_spin_orbit_eV": 1.37, "least_direct_gap_with_spin_orbit_eV": 1.37}, "ground_state": {"method": "r²SCAN+rVV10", "program": "dft", "energy_above_hull_meV_per_atom": 14, "band_gap_eV": 0.87, "band_gap_with_spin_orbit_eV": 0.82, "magnetic_order": "none"}, "run_times": {"this_property": ["HSE06 single point with band energies (11 atoms, 4×4×4 k-mesh, bands at 6 k-points): 71 s on 16 vCPUs (AMD EPYC).", "HSE06 single point (11 atoms, 18 k-points): 12 s on 16 vCPUs (AMD EPYC).", "HSE06+SOC single point (11 atoms, 18 k-points): 64 s on 16 vCPUs (AMD EPYC).", "Together these used 39 vCPU-minutes."]}}